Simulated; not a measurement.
{"series": "The resistance of grain boundaries in NiSi2 (fluorite): the misorientation of the (310) twin, on other planes through [001]", "what_changes": "the plane's inclination to (310). A member keeps its usual name, which may be another description of the same boundary.", "about": "These values are gathered from the members' own records, and the series may have further members that aren't given here. A pair of members is compared in the methods that have both. The methods disagree on it if two put it in opposite orders, each by more than any stated margin, and it's otherwise too close to tell if one is within that margin. Signs are counted likewise. A percentage is null where the mean size is within the margin. Agreement between methods doesn't show that they're right.", "quantities": [{"quantity": "the specific resistance at 300 K, in fΩ m²", "methods_and_checks": ["Landauer transmission from plane-wave DFT, in r²SCAN, PBEsol and LAK (the meta-GGA of Lebeda, Aschebrock and Kümmel), across one flat, ordered boundary that r²SCAN relaxed from potentials' proposals. The resistance leaves out the perfect crystals' ballistic one. We found no usable measurement of the resistance of a boundary or fault in such a compound. On elemental metals' clean boundaries this method missed its lab check, as in earlier studies, since real polycrystals resisted up to several times as much."], "members": [{"member": "Σ5 (310)[001] symmetric tilt boundary, at 0°", "note": "In the transmission's longer slab r²SCAN leaves a force of 0.13 eV/Å on a relaxed atom.", "r²SCAN": 4.04, "PBEsol": 3.51, "LAK": 4.4}, {"member": "Σ5 (430)/(100)[001] asymmetric tilt boundary, at 18.4°", "note": "In the transmission's longer slab r²SCAN leaves a force of 0.12 eV/Å on a relaxed atom.", "r²SCAN": 3.27, "PBEsol": 2.7, "LAK": 3.73}, {"member": "Σ5 (210)[001] symmetric tilt boundary, at 45°", "note": "Few or none of the search's random starts led straight to this form, so a lower one may well exist.", "r²SCAN": 4.18, "PBEsol": 3.41, "LAK": 4.74}], "agreement": {"margin": 0.02, "all methods": {"on_each_member's_sign": {"agree": 3, "disagree": 0}, "on_each_pair's_order": {"agree": 2, "disagree": 1}}, "PBEsol against r²SCAN": {"on_each_member's_sign": {"agree": 3, "disagree": 0}, "on_each_pair's_order": {"agree": 2, "disagree": 1}, "mean_difference": -0.623, "mean_absolute_difference_as_percent_of_the_mean_size": 16.3, "mean_absolute_difference_in_changes_between_members_as_percent_of_their_mean_size": 26.4}, "LAK against r²SCAN": {"on_each_member's_sign": {"agree": 3, "disagree": 0}, "on_each_pair's_order": {"agree": 3, "disagree": 0}, "mean_difference": 0.46, "mean_absolute_difference_as_percent_of_the_mean_size": 12.0, "mean_absolute_difference_in_changes_between_members_as_percent_of_their_mean_size": 22.0}}}]}